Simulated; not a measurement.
{"series": "The Σ33 (225)[1-10] symmetric tilt boundary in fcc crystals", "what_changes": "the crystal", "about": "These values are gathered from the members' own records, and the series may have further members that aren't given here. A pair of members is compared in the methods that have both. The methods disagree on it if two put it in opposite orders, each by more than any stated margin, and it's otherwise too close to tell if one is within that margin. Signs are counted likewise. A percentage is null where the mean size is within the margin. Agreement between methods doesn't show that they're right.", "quantities": [{"quantity": "the boundary's energy, in J/m²", "methods_and_checks": [{"for": ["Ag", "Al", "Au", "Cu", "Ir", "Rh"], "about": "DFT at 0 K in the DFT code, on the lowest form that a search with potentials found, but for any that was set aside. r²SCAN relaxed it, and PBEsol and RPBE are single points, scaled to their own bulk volumes. The parted faces keep the boundary's repeat, with no larger reconstruction, and may keep part of the boundary. This sort missed its lab check, of clean boundaries in metals. The median of three of our higher-energy boundaries stood for a polycrystal. The energies were measured hot, and ours are at 0 K. Works of separation are unchecked."}, {"for": ["Pd", "Pt"], "about": "DFT at 0 K in the DFT code, on the lowest form that a search with potentials found, but for any that was set aside. The parted faces keep the boundary's repeat, with no larger reconstruction, and may keep part of the boundary. This sort missed its lab check, of clean boundaries in metals. The median of three of our higher-energy boundaries stood for a polycrystal. The energies were measured hot, and ours are at 0 K. Works of separation are unchecked."}], "members": [{"member": "Ag", "note": "Few or none of the search's random starts led straight to this form, so a lower one may well exist. A lower candidate was set aside, since its grains had distorted to their middles or its relaxation hadn't ended. With all its atoms free, the cleaved cell's thin grains or its second boundary changed, and r²SCAN's work of separation was 1.62 J/m². So the half of it around that boundary was held, which can leave the work a few per cent high. The grains are distorted even in their middles (an atom's neighbours lie up to 0.28 Å from their places), so the two boundaries interact. ", "r²SCAN": 0.387, "PBEsol": 0.462, "RPBE": 0.309}, {"member": "Al", "note": "Few or none of the search's random starts led straight to this form, so a lower one may well exist. With all its atoms free, the cleaved cell's thin grains or its second boundary changed, and r²SCAN's work of separation was 1.68 J/m². So the half of it around that boundary was held, which can leave the work a few per cent high. The grains are distorted even in their middles (an atom's neighbours lie up to 0.34 Å from their places), so the two boundaries interact. ", "r²SCAN": 0.452, "PBEsol": 0.362, "RPBE": 0.322}, {"member": "Au", "note": "A lower candidate was set aside, since its grains had distorted to their middles or its relaxation hadn't ended. With all its atoms free, the cleaved cell's thin grains or its second boundary changed, and r²SCAN's work of separation was 1.66 J/m². So the half of it around that boundary was held, which can leave the work a few per cent high. The grains are distorted even in their middles (an atom's neighbours lie up to 0.26 Å from their places), so the two boundaries interact. ", "r²SCAN": 0.259, "PBEsol": 0.342, "RPBE": 0.222}, {"member": "Cu", "note": "With all its atoms free, the cleaved cell's thin grains or its second boundary changed, and r²SCAN's work of separation was 3.02 J/m². So the half of it around that boundary was held, which can leave the work a few per cent high. The grains are distorted even in their middles (an atom's neighbours lie up to 0.20 Å from their places), so the two boundaries interact. ", "r²SCAN": 0.598, "PBEsol": 0.617, "RPBE": 0.486}, {"member": "Ir", "r²SCAN": 1.268, "PBEsol": 1.388, "RPBE": 1.167}, {"member": "Pd"}, {"member": "Pt"}, {"member": "Rh", "note": "Few or none of the search's random starts led straight to this form, so a lower one may well exist. With all its atoms free, the cleaved cell's thin grains or its second boundary changed, and r²SCAN's work of separation was 4.07 J/m². So the half of it around that boundary was held, which can leave the work a few per cent high.", "r²SCAN": 1.071, "PBEsol": 1.205, "RPBE": 0.975}]}, {"quantity": "the work of separation, in J/m²", "methods_and_checks": [{"for": ["Ag", "Al", "Au", "Cu", "Ir", "Rh"], "about": "DFT at 0 K in the DFT code, on the lowest form that a search with potentials found, but for any that was set aside. r²SCAN relaxed it, and PBEsol and RPBE are single points, scaled to their own bulk volumes. The parted faces keep the boundary's repeat, with no larger reconstruction, and may keep part of the boundary. This sort missed its lab check, of clean boundaries in metals. The median of three of our higher-energy boundaries stood for a polycrystal. The energies were measured hot, and ours are at 0 K. Works of separation are unchecked."}, {"for": ["Pd", "Pt"], "about": "DFT at 0 K in the DFT code, on the lowest form that a search with potentials found, but for any that was set aside. The parted faces keep the boundary's repeat, with no larger reconstruction, and may keep part of the boundary. This sort missed its lab check, of clean boundaries in metals. The median of three of our higher-energy boundaries stood for a polycrystal. The energies were measured hot, and ours are at 0 K. Works of separation are unchecked."}], "members": [{"member": "Ag", "note": "Few or none of the search's random starts led straight to this form, so a lower one may well exist. A lower candidate was set aside, since its grains had distorted to their middles or its relaxation hadn't ended. With all its atoms free, the cleaved cell's thin grains or its second boundary changed, and r²SCAN's work of separation was 1.62 J/m². So the half of it around that boundary was held, which can leave the work a few per cent high. The grains are distorted even in their middles (an atom's neighbours lie up to 0.28 Å from their places), so the two boundaries interact. ", "r²SCAN": 1.77, "PBEsol": 1.94, "RPBE": 1.04}, {"member": "Al", "note": "Few or none of the search's random starts led straight to this form, so a lower one may well exist. With all its atoms free, the cleaved cell's thin grains or its second boundary changed, and r²SCAN's work of separation was 1.68 J/m². So the half of it around that boundary was held, which can leave the work a few per cent high. The grains are distorted even in their middles (an atom's neighbours lie up to 0.34 Å from their places), so the two boundaries interact. ", "r²SCAN": 1.84, "PBEsol": 1.98, "RPBE": 1.51}, {"member": "Au", "note": "A lower candidate was set aside, since its grains had distorted to their middles or its relaxation hadn't ended. With all its atoms free, the cleaved cell's thin grains or its second boundary changed, and r²SCAN's work of separation was 1.66 J/m². So the half of it around that boundary was held, which can leave the work a few per cent high. The grains are distorted even in their middles (an atom's neighbours lie up to 0.26 Å from their places), so the two boundaries interact. ", "r²SCAN": 1.76, "PBEsol": 2.0, "RPBE": 1.01}, {"member": "Cu", "note": "With all its atoms free, the cleaved cell's thin grains or its second boundary changed, and r²SCAN's work of separation was 3.02 J/m². So the half of it around that boundary was held, which can leave the work a few per cent high. The grains are distorted even in their middles (an atom's neighbours lie up to 0.20 Å from their places), so the two boundaries interact. ", "r²SCAN": 3.1, "PBEsol": 3.27, "RPBE": 2.19}, {"member": "Ir", "r²SCAN": 4.95, "PBEsol": 5.24, "RPBE": 4.04}, {"member": "Pd"}, {"member": "Pt"}, {"member": "Rh", "note": "Few or none of the search's random starts led straight to this form, so a lower one may well exist. With all its atoms free, the cleaved cell's thin grains or its second boundary changed, and r²SCAN's work of separation was 4.07 J/m². So the half of it around that boundary was held, which can leave the work a few per cent high.", "r²SCAN": 4.36, "PBEsol": 4.65, "RPBE": 3.42}]}, {"quantity": "the excess volume, in Å³/Å²", "methods_and_checks": [{"for": ["Ag", "Al", "Au", "Cu", "Ir", "Rh"], "about": "DFT at 0 K in the DFT code, on the lowest form that a search with potentials found, but for any that was set aside. r²SCAN relaxed it, and PBEsol and RPBE are single points, scaled to their own bulk volumes. The parted faces keep the boundary's repeat, with no larger reconstruction, and may keep part of the boundary. This sort missed its lab check, of clean boundaries in metals. The median of three of our higher-energy boundaries stood for a polycrystal. The energies were measured hot, and ours are at 0 K. Works of separation are unchecked."}, {"for": ["Pd", "Pt"], "about": "DFT at 0 K in the DFT code, on the lowest form that a search with potentials found, but for any that was set aside. The parted faces keep the boundary's repeat, with no larger reconstruction, and may keep part of the boundary. This sort missed its lab check, of clean boundaries in metals. The median of three of our higher-energy boundaries stood for a polycrystal. The energies were measured hot, and ours are at 0 K. Works of separation are unchecked."}], "members": [{"member": "Ag", "note": "Few or none of the search's random starts led straight to this form, so a lower one may well exist. A lower candidate was set aside, since its grains had distorted to their middles or its relaxation hadn't ended. With all its atoms free, the cleaved cell's thin grains or its second boundary changed, and r²SCAN's work of separation was 1.62 J/m². So the half of it around that boundary was held, which can leave the work a few per cent high. The grains are distorted even in their middles (an atom's neighbours lie up to 0.28 Å from their places), so the two boundaries interact. ", "r²SCAN": 0.2}, {"member": "Al", "note": "Few or none of the search's random starts led straight to this form, so a lower one may well exist. With all its atoms free, the cleaved cell's thin grains or its second boundary changed, and r²SCAN's work of separation was 1.68 J/m². So the half of it around that boundary was held, which can leave the work a few per cent high. The grains are distorted even in their middles (an atom's neighbours lie up to 0.34 Å from their places), so the two boundaries interact. ", "r²SCAN": 0.18}, {"member": "Au", "note": "A lower candidate was set aside, since its grains had distorted to their middles or its relaxation hadn't ended. With all its atoms free, the cleaved cell's thin grains or its second boundary changed, and r²SCAN's work of separation was 1.66 J/m². So the half of it around that boundary was held, which can leave the work a few per cent high. The grains are distorted even in their middles (an atom's neighbours lie up to 0.26 Å from their places), so the two boundaries interact. ", "r²SCAN": 0.17}, {"member": "Cu", "note": "With all its atoms free, the cleaved cell's thin grains or its second boundary changed, and r²SCAN's work of separation was 3.02 J/m². So the half of it around that boundary was held, which can leave the work a few per cent high. The grains are distorted even in their middles (an atom's neighbours lie up to 0.20 Å from their places), so the two boundaries interact. ", "r²SCAN": 0.1}, {"member": "Ir", "r²SCAN": 0.24}, {"member": "Pd"}, {"member": "Pt"}, {"member": "Rh", "note": "Few or none of the search's random starts led straight to this form, so a lower one may well exist. With all its atoms free, the cleaved cell's thin grains or its second boundary changed, and r²SCAN's work of separation was 4.07 J/m². So the half of it around that boundary was held, which can leave the work a few per cent high.", "r²SCAN": 0.22}]}]}